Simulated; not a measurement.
{"case": "B in place of Ge or Si at the interface of Ti₅Si₃(0001) on Si₀.₅Ge₀.₅(111)", "method": "The results below are calculated by density functional theory, and not measured. Each follows the name of its functional. The learned potential PET-MAD relaxed 342 starting structures. From its lowest and displacements of the best, r²SCAN in our DFT code (PAW, 500 eV, Gaussian smearing of 0.1 eV) relaxed 21 to 0.02 eV/Å on a shifted 3×3 k-mesh, and gave the listed sites' values on 6×6. The slab has a dipole correction. Its two ends are held, at the distance that PET-MAD's relaxation or else the clean cell gave, unless r²SCAN's stress across it was over 0.3 GPa and so reset that. HSE06, also in our DFT code, ran on the whole cell at r²SCAN's structures. Its value is its difference from r²SCAN on 4×4, added to r²SCAN's. Taking that on 3×3 instead moves the energies and shifts that are given by up to 0.01 eV. For 4 of HSE06's sites our DFT code warned that a state with a gap or unpaired electrons might lie lower, which wasn't pursued. Band edges are the bulk crystal's in the same functional, placed in the cell by the potential at its atoms. For the lower density, only each region's lowest site, and any undistorted rival of a distorted one, were relaxed again by r²SCAN in a wider cell, with spin where they had it and values on 3×3. The meshes leave a change of under about 0.03 eV between the densities unresolved. A site has spin only where a moment is given. Nothing has spin–orbit coupling.", "check_against_measurements": "This method failed its check against measurements: r²SCAN missed 14 segregation and partition energies at silicides and germanides by 0.46 eV (root mean square), against 0.28 eV for guessing zero, though nearly all of those rest on one study each and about half weren't at equilibrium. Its shifts at the lowest site missed 22 measured changes in the effective barrier, mostly at unknown densities of dopant, by 0.26 eV, against 0.29 eV for guessing no change, and had the right sign for only 11 of the 15 that were 0.1 eV or more. No measurement tested the segregation energy from the semiconductor's interior, which site is lowest, the barriers themselves, or any value in HSE06 or at the lower density.", "numerical_checks": "In 24 cases at contacts, r²SCAN single points in VASP came within 0.08 eV of our DFT code's for one segregation energy each and any shift, and a finer k-mesh moved those by up to 0.04 eV. A longer search found no lower site for that energy but for a form of Se in Si that only a dense sheet can take. A slab thinner by a fifth moved four dopants' energies at one contact by up to 0.07 eV from the semiconductor's interior and 0.13 eV from the metal's.", "limits": "This is one ordered interface at 0 K, with one dopant atom in each cell. It has no steps, dislocations, vacancies, clusters or second phases, which can dominate a real sample, and nothing tests whether so much of the dopant would dissolve.", "interface": "Calculated figures here are r²SCAN's, unless another method is named. Ti₅Si₃ (Mn₅Si₃ type, space group P6_3/mcm, with a = 7.45 and c = 5.11 Å before straining) is laid with its (0001) face on Si₀.₅Ge₀.₅(111), and its [−1 0 1 0] direction along the semiconductor's [1 1 −2]. The semiconductor has r²SCAN's own lattice, and the contact is strained to fit it, by +5.4% both along that direction and across it. That leaves it under a mean tension of 11.2 GPa, which a relaxed film lacks. That stress lowers a dopant's energy inside the contact by about 0.35 eV for each 5 Å³ that it adds, and does the opposite for one that shrinks the crystal. This orientation was picked because it fits a small cell, and needn't be the one in which a real film grows. The SiGe is an ordered stand-in for the random alloy, in which every atom has two Si and two Ge neighbours. The Si₀.₅Ge₀.₅ ends in a plane of 2 Ge and 1 Si (a whole one has 4). The next plane has 3 Ti and 3 Si, and the one over it 2 Ti and 1 Si. At the interface, 1 Si lies off the contact's own sites, and is counted with it. The bonds from the semiconductor to the contact, up to 1.2 times the sum of the covalent radii, are 7 Ge–Ti of 2.62 to 3.10 Å, 5 Si–Ti of 2.62 to 2.94 Å, 3 Ge–Si of 2.55 to 2.77 Å and 1 Si–Si of 2.38 Å. The slab has 30 Å of the semiconductor under 15 Å of the contact. The contact's far face is held on the strained crystal's sites, and is bare. The clean slab is calculated without spin, though r²SCAN would give the contact moments of up to 0.6 μB an atom. Hydrogen closes every bond of the semiconductor's far face. The learned potential PET-MAD searched over where each crystal ends and how the two lie, with single atoms of Ti and Si added or removed, and r²SCAN relaxed 9 of its lowest structures. The lowest that stayed abrupt was taken. Short anneals with that potential then found no lower arrangement of the same atoms. The search may have missed a lower structure, and kept only abrupt ones, so any mixing or further reaction of the two crystals is left out. The structure wasn't compared with a measured one.", "definitions": "The segregation energy is that of the cell with B on the lowest site found at the interface, less that with it on the lowest found in one side's interior, both in place of Ge or Si. It is negative where the dopant prefers the interface, which reaches from about 4.2 Å under the boundary to 4.1 Å over it. The boundary is the height at which Si₀.₅Ge₀.₅, below, meets Ti₅Si₃. The energies in sites count from that lowest site at the interface. Every cell is neutral and has one dopant, so in an interior too the dopants form a sheet. Its carriers can pass to the other side, 1 to 2 nm away, so that reference isn't a bulk crystal's at a set Fermi level. The shift is the doped cell's barrier for electrons less the clean cell's, from the electrostatic potential at the deep atoms of each side, so that it includes any band bending in the first 1 to 2 nm. The barrier for holes changes by as much the other way. A barrier lies between the Fermi level and a band edge of bulk Si₀.₅Ge₀.₅, and is negative where the Fermi level is in that band. B was also tried in place of Ti or as an interstitial, with DFT only where the potential put that near the lowest. Sites that replace different atoms are compared at the chemical potentials that the crystals Si, Ge and Ti₅Si₃ set.", "warnings": ["In r²SCAN the fit leaves Ti₅Si₃ under a mean tension of 11.2 GPa, which can move a misfitting dopant's energy there by tenths of an eV from a relaxed film's.", "Some of these results are doubtful; see the notes after them."], "dopant_density_in_1e14_per_cm2": 1.88, "segregation_energy_eV": {"from the interior of Si₀.₅Ge₀.₅": {"r2SCAN": -1.33, "HSE06": -1.5}, "from the interior of Ti₅Si₃": {"r2SCAN": -2.19, "HSE06": -2.3}}, "electron_barrier_shift_eV": {"r2SCAN": -0.04, "HSE06": -0.06}, "lowest_site_at_the_interface": {"relaxed_in": "r2SCAN", "place": "the second atomic layer of Ti₅Si₃", "sort": "in place of Si", "height_over_the_boundary_A": 2.1, "neighbours": "6 Ti at 2.18 to 2.39 Å", "replaces_atom": 105}, "partition_energy_eV": {"inside Ti₅Si₃ less inside Si₀.₅Ge₀.₅": {"r2SCAN": 0.86, "HSE06": 0.8}}, "barriers_eV": {"r2SCAN": {"clean": {"for electrons": 0.47, "for holes": 0.13}, "doped": {"for electrons": 0.43, "for holes": 0.17}}, "HSE06": {"clean": {"for electrons": 0.62, "for holes": 0.3}, "doped": {"for electrons": 0.56, "for holes": 0.36}}}, "at_a_lower_density_in_r2SCAN": {"dopant_density_in_1e14_per_cm2": 0.63, "segregation_energy_eV": {"from the interior of Si₀.₅Ge₀.₅": -1.21, "from the interior of Ti₅Si₃": -2.26}, "electron_barrier_shift_eV": -0.01, "neighbours_at_the_interface": "6 Ti at 2.14 to 2.38 Å"}, "over_all_sorts_of_site_in_r2SCAN": {"lowest_sort": {"at the interface": "in place of Si", "inside Si₀.₅Ge₀.₅": "in place of Si", "inside Ti₅Si₃": "as an interstitial"}, "segregation_energy_eV": {"from the interior of Si₀.₅Ge₀.₅": -1.33, "from the interior of Ti₅Si₃": 1.02}, "electron_barrier_shift_eV": -0.04}, "sites": [{"relaxed_in": "r2SCAN", "place": "the interior of Si₀.₅Ge₀.₅", "sort": "in place of Ge", "height_over_the_boundary_A": -16.7, "neighbours": "2 Si at 2.12 to 2.13 Å and 2 Ge at 2.13 to 2.20 Å", "replaces_atom": 34, "counts_as_the_interface": false, "energy_eV": {"r2SCAN": 1.43}, "raises_the_upper_ends_levels_against_the_lowers_by_eV": {"r2SCAN": -0.33}}, {"relaxed_in": "r2SCAN", "place": "the interior of Si₀.₅Ge₀.₅", "sort": "in place of Si", "height_over_the_boundary_A": -14.3, "neighbours": "2 Si at 2.07 to 2.12 Å and 2 Ge at 2.17 to 2.19 Å", "replaces_atom": 57, "counts_as_the_interface": false, "energy_eV": {"r2SCAN": 1.33, "HSE06": 1.5}, "raises_the_upper_ends_levels_against_the_lowers_by_eV": {"r2SCAN": -0.28}}, {"relaxed_in": "r2SCAN", "place": "the sixth atomic layer of Si₀.₅Ge₀.₅", "sort": "in place of Si", "height_over_the_boundary_A": -7.9, "neighbours": "2 Si at 2.06 to 2.12 Å and 2 Ge at 2.16 to 2.17 Å", "replaces_atom": 65, "counts_as_the_interface": false, "energy_eV": {"r2SCAN": 1.15}, "raises_the_upper_ends_levels_against_the_lowers_by_eV": {"r2SCAN": -0.23}}, {"relaxed_in": "r2SCAN", "place": "the third atomic layer of Si₀.₅Ge₀.₅", "sort": "in place of Si", "height_over_the_boundary_A": -4.0, "neighbours": "2 Si at 2.01 to 2.11 Å and 2 Ge at 2.16 to 2.17 Å", "replaces_atom": 79, "counts_as_the_interface": true, "energy_eV": {"r2SCAN": 0.8, "HSE06": 0.83}, "electron_barrier_shift_eV": {"r2SCAN": 0.16, "HSE06": 0.29}}, {"relaxed_in": "r2SCAN", "place": "the second atomic layer of Si₀.₅Ge₀.₅", "sort": "in place of Si", "height_over_the_boundary_A": -1.6, "neighbours": "2 Si at 2.03 to 2.14 Å, 2 Ge at 2.15 to 2.19 Å and 1 Ti at 2.36 Å", "replaces_atom": 80, "counts_as_the_interface": true, "energy_eV": {"r2SCAN": 0.31}, "electron_barrier_shift_eV": {"r2SCAN": 0.01}}, {"relaxed_in": "r2SCAN", "place": "the first atomic layer of Si₀.₅Ge₀.₅", "sort": "in place of Ge", "height_over_the_boundary_A": -0.8, "neighbours": "3 Si at 2.03 to 2.16 Å, 1 Ge at 2.25 Å and 2 Ti at 2.40 to 2.53 Å", "replaces_atom": 81, "largest_move_of_another_atom_A": 0.7, "counts_as_the_interface": true, "energy_eV": {"r2SCAN": 0.66}, "electron_barrier_shift_eV": {"r2SCAN": -0.06}}, {"relaxed_in": "r2SCAN", "place": "the first atomic layer of Si₀.₅Ge₀.₅", "sort": "in place of Ge", "height_over_the_boundary_A": -0.6, "neighbours": "3 Si at 2.07 to 2.15 Å, 1 Ge at 2.17 Å and 3 Ti at 2.63 to 2.96 Å", "replaces_atom": 74, "counts_as_the_interface": true, "energy_eV": {"r2SCAN": 0.57}, "electron_barrier_shift_eV": {"r2SCAN": -0.04}}, {"relaxed_in": "r2SCAN", "place": "the second atomic layer of Ti₅Si₃", "sort": "in place of Si", "height_over_the_boundary_A": 2.1, "neighbours": "6 Ti at 2.18 to 2.39 Å", "replaces_atom": 105, "counts_as_the_interface": true, "energy_eV": {"r2SCAN": 0.0, "HSE06": 0.0}, "electron_barrier_shift_eV": {"r2SCAN": -0.04, "HSE06": -0.06}}, {"relaxed_in": "r2SCAN", "place": "the interior of Ti₅Si₃", "sort": "as an interstitial", "height_over_the_boundary_A": 7.2, "neighbours": "6 Ti at 2.27 to 2.28 Å", "counts_as_the_interface": false, "energy_eV": {"r2SCAN": -1.02}}, {"relaxed_in": "r2SCAN", "place": "the interior of Ti₅Si₃", "sort": "in place of Si", "height_over_the_boundary_A": 8.5, "neighbours": "8 Ti at 2.43 to 2.73 Å", "replaces_atom": 113, "counts_as_the_interface": false, "energy_eV": {"r2SCAN": 2.19, "HSE06": 2.3}}, {"relaxed_in": "r2SCAN", "place": "the interior of Ti₅Si₃", "sort": "as an interstitial", "height_over_the_boundary_A": 9.7, "neighbours": "6 Ti at 2.26 to 2.29 Å", "counts_as_the_interface": false, "energy_eV": {"r2SCAN": -0.96}}], "change_in_an_electrons_potential_energy": {"about": "In r²SCAN, with the dopant on that lowest site: the median over the other atoms in slices of 4 Å, against the deep atoms of Si₀.₅Ge₀.₅.", "height_over_the_boundary_A": [-30, -27, -23, -18, -14, -11, -6, -2, 2, 6, 10, 14], "eV": [0.0, 0.0, 0.0, 0.0, 0.0, 0.0, 0.0, -0.04, 0.02, 0.06, 0.04, 0.04]}, "structures": {"about": "Cartesian positions in Å, both relaxed in r²SCAN. The doped one has the lowest site at the interface, and began from PET-MAD's relaxed structure. Atoms count from 1.", "cell": [[3.9236, 6.7959, 0.0], [-7.8472, 0.0, 0.0], [0.0, 0.0, 60.7639]], "boundary_z": 38.28, "held_atoms": [1, 2, 3, 4, 13, 14, 15, 16, 25, 26, 27, 28, 131, 132, 133, 134, 135, 136, 137, 138], "clean": ["Si -3.925 4.602 8.063", "Ge -1.963 3.435 8.769", "Ge -1.963 1.110 8.037", "Si -0.001 0.017 8.863", "Si 0.001 0.054 11.219", "Ge -1.961 5.701 11.991", "Ge -1.964 3.386 11.210", "Si -0.003 2.272 12.037", "Si 0.000 2.311 14.403", "Ge -5.886 1.172 15.193", "Ge -1.965 5.651 14.429", "Si -0.003 4.526 15.238", "Si -0.001 4.602 8.062", "Ge 1.960 3.435 8.769", "Ge -5.887 1.110 8.037", "Si -3.925 0.017 8.862", "Si -3.923 0.054 11.218", "Ge 1.962 5.701 11.991", "Ge -5.888 3.386 11.210", "Si -3.927 2.272 12.035", "Si -3.924 2.310 14.402", "Ge -1.963 1.172 15.194", "Ge 1.958 5.651 14.429", "Si -3.927 4.526 15.235", "H -3.925 4.667 6.569", "H -1.963 1.046 6.500", "H -0.001 4.667 6.569", "H -5.888 1.046 6.500", "Si -0.001 4.568 17.606", "Ge 1.962 3.433 18.399", "Ge -5.889 1.119 17.632", "Si -0.004 6.786 18.439", "Si -3.925 0.032 20.810", "Ge 1.962 5.694 21.603", "Ge -5.888 3.380 20.836", "Si -3.928 2.251 21.643", "Si -3.925 2.294 24.014", "Ge -1.960 1.160 24.802", "Ge 1.960 5.640 24.041", "Si -3.930 4.511 24.857", "Si -3.928 4.553 27.234", "Ge -1.956 3.418 28.010", "Ge -1.960 1.107 27.238", "Si -3.928 6.778 28.063", "Si 0.001 0.027 30.443", "Ge -1.943 5.681 31.192", "Ge -1.951 3.361 30.449", "Si -0.014 2.236 31.330", "Si -3.924 4.567 17.602", "Ge -1.964 3.433 18.399", "Ge -1.966 1.119 17.632", "Si -3.928 6.785 18.433", "Si -0.001 0.031 20.802", "Ge -1.966 5.693 21.603", "Ge -1.967 3.380 20.836", "Si -0.005 2.250 21.631", "Si -0.002 2.292 23.998", "Ge -5.892 1.159 24.799", "Ge -1.970 5.639 24.042", "Si -0.005 4.508 24.833", "Si -0.001 4.550 27.199", "Ge 1.948 3.412 28.014", "Ge -5.897 1.105 27.233", "Si -0.007 6.773 28.014", "Si -3.925 0.025 30.373", "Ge 1.943 5.676 31.170", "Ge -5.909 3.349 30.455", "Si -3.924 2.236 31.218", "Si -0.021 2.264 33.738", "Ge -5.853 1.143 34.424", "Ge -1.909 5.637 33.627", "Si 0.007 4.500 34.562", "Si 0.105 4.795 36.967", "Ge -5.733 3.351 37.549", "Ge -5.653 0.936 36.883", "Si -3.915 2.264 33.576", "Ge -2.017 1.100 34.472", "Ge 1.905 5.627 33.595", "Si -3.932 4.529 34.270", "Si -3.913 4.677 36.593", "Ge -1.986 3.378 37.223", "Ge -2.347 0.851 36.961", "Si -0.076 0.141 37.522", "Ti -5.255 2.636 40.262", "Ti -1.227 0.363 40.229", "Ti -0.185 6.680 38.833", "Ti -3.491 4.781 39.179", "Ti -2.377 6.594 41.858", "Ti -2.340 3.151 41.785", "Ti 0.672 4.854 41.817", "Si -6.628 0.625 39.458", "Si -2.849 2.185 39.390", "Si 1.766 4.957 39.509", "Si 0.238 2.172 41.691", "Si -3.673 0.791 41.615", "Si -4.486 4.864 41.666", "Ti -1.328 0.348 42.931", "Ti -5.258 2.598 42.937", "Ti -0.344 3.162 44.219", "Ti -0.332 6.615 44.209", "Ti -3.324 4.878 44.217", "Si -6.806 0.755 44.251", "Si -2.872 2.215 44.225", "Si 1.743 4.875 44.243", "Si -1.313 4.951 40.336", "Ti -0.216 3.097 39.137", "Ti -5.260 2.613 45.488", "Ti -1.337 0.346 45.482", "Ti -2.333 6.601 46.741", "Ti -2.334 3.150 46.738", "Ti 0.657 4.875 46.744", "Si 0.196 2.221 46.737", "Si -3.729 0.731 46.738", "Si -4.404 4.877 46.739", "Ti -1.334 0.346 47.997", "Ti -5.255 2.608 50.495", "Ti -5.261 2.609 47.998", "Ti -1.335 0.343 50.497", "Ti -0.341 3.158 49.259", "Ti -0.341 6.595 49.258", "Ti -3.322 4.875 49.257", "Ti -2.324 6.590 51.761", "Ti -2.325 3.153 51.758", "Ti 0.651 4.871 51.759", "Si -6.793 0.735 49.250", "Si -2.866 2.221 49.243", "Si 1.731 4.875 49.248", "Si 0.204 2.212 51.788", "Si -3.722 0.736 51.789", "Si -4.403 4.874 51.788", "Ti -1.332 0.343 53.008", "Ti -5.255 2.608 53.008", "Ti -0.336 3.149 54.264", "Ti -0.336 6.598 54.264", "Ti -3.323 4.874 54.264", "Si -6.786 0.730 54.264", "Si -2.863 2.222 54.264", "Si 1.730 4.874 54.264"], "doped": ["Si -3.925 4.602 8.167", "Ge -1.963 3.435 8.873", "Ge -1.963 1.110 8.142", "Si -0.001 0.017 8.967", "Si -0.003 0.053 11.324", "Ge -1.965 5.700 12.097", "Ge -1.968 3.385 11.314", "Si -0.007 2.271 12.143", "Si -0.007 2.308 14.510", "Ge -5.893 1.169 15.301", "Ge -1.972 5.649 14.536", "Si -0.011 4.524 15.345", "Si -0.001 4.602 8.166", "Ge 1.960 3.435 8.873", "Ge -5.887 1.110 8.141", "Si -3.925 0.017 8.966", "Si -3.926 0.053 11.323", "Ge 1.958 5.700 12.097", "Ge -5.892 3.385 11.314", "Si -3.931 2.271 12.141", "Si -3.931 2.308 14.508", "Ge -1.970 1.169 15.301", "Ge 1.951 5.649 14.535", "Si -3.935 4.523 15.342", "H -3.925 4.667 6.673", "H -1.963 1.046 6.604", "H -0.001 4.667 6.673", "H -5.888 1.046 6.604", "Si -0.011 4.564 17.714", "Ge 1.951 3.430 18.508", "Ge -5.899 1.115 17.741", "Si -0.016 6.782 18.549", "Si -3.939 0.027 20.921", "Ge 1.948 5.689 21.715", "Ge -5.902 3.376 20.945", "Si -3.943 2.247 21.754", "Si -3.943 2.290 24.126", "Ge -1.978 1.155 24.912", "Ge 1.942 5.635 24.154", "Si -3.949 4.506 24.974", "Si -3.950 4.548 27.354", "Ge -1.977 3.411 28.128", "Ge -1.981 1.103 27.348", "Si -3.951 6.776 28.179", "Si -0.026 0.026 30.560", "Ge -1.966 5.681 31.295", "Ge -1.977 3.355 30.570", "Si -0.043 2.230 31.465", "Si -3.935 4.564 17.710", "Ge -1.975 3.429 18.507", "Ge -1.977 1.115 17.741", "Si -3.939 6.781 18.542", "Si -0.015 0.026 20.912", "Ge -1.980 5.688 21.715", "Ge -1.982 3.375 20.945", "Si -0.019 2.245 21.741", "Si -0.019 2.288 24.108", "Ge -5.910 1.154 24.910", "Ge -1.989 5.633 24.154", "Si -0.024 4.503 24.946", "Si -0.023 4.545 27.314", "Ge 1.925 3.405 28.132", "Ge -5.919 1.100 27.345", "Si -0.027 6.770 28.123", "Si -3.948 0.023 30.481", "Ge 1.916 5.672 31.283", "Ge -5.938 3.343 30.576", "Si -3.952 2.230 31.337", "Si -0.055 2.256 33.883", "Ge -5.879 1.131 34.556", "Ge -1.940 5.638 33.726", "Si -0.029 4.508 34.669", "Si 0.081 4.783 37.068", "Ge -5.779 3.357 37.589", "Ge -5.668 0.917 37.030", "Si -3.947 2.263 33.698", "Ge -2.060 1.086 34.605", "Ge 1.880 5.620 33.707", "Si -3.954 4.530 34.380", "Si -3.921 4.652 36.697", "Ge -2.001 3.332 37.288", "Ge -2.398 0.768 37.104", "Si -0.107 0.099 37.612", "Ti -5.226 2.648 40.314", "Ti -1.240 0.376 40.264", "Ti -0.275 6.572 39.059", "Ti -3.264 4.826 39.314", "Ti -2.278 6.496 41.773", "Ti -2.244 3.277 41.765", "Ti 0.565 4.870 41.746", "Si -6.704 0.759 39.516", "Si -2.866 2.175 39.423", "Si 1.862 4.952 39.555", "Si 0.274 2.143 41.717", "Si -3.646 0.827 41.640", "Si -4.496 4.883 41.688", "Ti -1.322 0.359 42.947", "Ti -5.235 2.613 42.953", "Ti -0.325 3.145 44.231", "Ti -0.325 6.613 44.215", "Ti -3.329 4.882 44.225", "Si -6.785 0.740 44.208", "Si -2.853 2.227 44.208", "Si 1.740 4.876 44.213", "B -1.309 4.937 40.455", "Ti -0.339 3.352 39.322", "Ti -5.255 2.609 45.479", "Ti -1.324 0.346 45.477", "Ti -2.328 6.603 46.737", "Ti -2.325 3.148 46.736", "Ti 0.667 4.875 46.741", "Si 0.205 2.221 46.740", "Si -3.721 0.730 46.731", "Si -4.395 4.877 46.735", "Ti -1.329 0.346 47.995", "Ti -5.252 2.606 50.495", "Ti -5.252 2.609 47.997", "Ti -1.332 0.343 50.495", "Ti -0.335 3.155 49.254", "Ti -0.335 6.597 49.250", "Ti -3.320 4.875 49.251", "Ti -2.323 6.591 51.760", "Ti -2.323 3.153 51.757", "Ti 0.653 4.871 51.758", "Si -6.786 0.734 49.247", "Si -2.859 2.223 49.242", "Si 1.734 4.874 49.246", "Si 0.206 2.211 51.788", "Si -3.720 0.735 51.788", "Si -4.401 4.874 51.787", "Ti -1.332 0.343 53.008", "Ti -5.255 2.608 53.008", "Ti -0.336 3.149 54.264", "Ti -0.336 6.598 54.264", "Ti -3.323 4.874 54.264", "Si -6.786 0.730 54.264", "Si -2.863 2.222 54.264", "Si 1.730 4.874 54.264"]}, "notes_on_the_results": {"warnings": ["On some of the other sites r²SCAN's Fermi level reaches a band edge, which limits their shifts.", "In r²SCAN a site about halfway to the interior of Si₀.₅Ge₀.₅ differs from the like site there by −0.18 eV, so that reference depends on its depth or its neighbours.", "Inside Ti₅Si₃, r²SCAN puts B 3.21 eV lower as an interstitial, so the main value from there isn't counted from its lowest site.", "In r²SCAN B lies lower inside Ti₅Si₃ than on any site that was found at the interface."]}, "run_times": ["r²SCAN relaxation in our DFT code, 24 runs (138 to 139 atoms): 237 to 636 s each on 16 vCPUs (AMD EPYC).", "search of the dopant's sites with the learned potential PET-MAD (138 atoms): 551 s on 16 vCPUs (AMD EPYC).", "r²SCAN single point in our DFT code, 28 runs (2 to 139 atoms): 5 to 666 s each on 16 vCPUs (AMD EPYC).", "HSE06 single point in our DFT code, 5 runs (138 atoms): 372 to 531 s each on 60 vCPUs (AMD EPYC).", "HSE06 single point in our DFT code, 5 runs (138 atoms): 329 to 367 s each on 32 vCPUs (AMD EPYC).", "r²SCAN relaxation in our DFT code, 2 runs (414 atoms): 837 to 859 s each on 32 vCPUs (AMD EPYC).", "run in our DFT code that needed a larger machine, 2 runs (414 atoms): 1,206 to 1,296 s each on 32 vCPUs (AMD EPYC).", "r²SCAN relaxation in our DFT code, 2 runs (414 atoms): 972 to 1,226 s each on 60 vCPUs (AMD EPYC).", "r²SCAN single point in our DFT code, 4 runs (414 atoms): 406 to 647 s each on 60 vCPUs (AMD EPYC, Intel Xeon).", "r²SCAN band edges of a bulk crystal in our DFT code, 2 runs (4 atoms): 8 to 9 s each on 16 vCPUs (AMD EPYC).", "HSE06 band edges of a bulk crystal in our DFT code (4 atoms): 20 s on 16 vCPUs (AMD EPYC)."]}